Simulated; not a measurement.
{"property": "adsorption energy", "adsorbate": "EtSH", "adsorbate_name": "ethanethiol", "adsorbate_formula": "C2H6S", "surface": "bare amorphous HfO₂", "series": ["Adsorption of EtSH on bare HfO₂, changing its form and face", "Adsorption of EtSH on amorphous HfO₂, changing how the surface is ended"], "definition": "The energy of the slab with one adsorbate, less those of the relaxed clean slab and the free adsorbate, so that a negative one means binding. It has no zero-point, thermal or spin–orbit term.", "method": "Plane-wave PAW DFT, with a dipole correction and Gaussian smearing of 0.01 eV, extrapolated to none. r²SCAN+rVV10 relaxed the slabs at a cutoff of 570 eV with the Γ point. rev-vdW-DF2, RPBE-D3, HSE06-D3 and ωB97M-V are self-consistent single points on those structures, at 510 eV (570 for ωB97M-V). D3 is the dftd3 library's, with zero damping for RPBE and Becke–Johnson damping for HSE06. The free adsorbate is in a box, at Γ, relaxed from a conformer that the learned potential OrbMol chose. The DFT code's cutoffs are the middle of a smooth edge, and its single points have its search for lower electronic states. The slab's runs have no spin, and that with the adsorbate was tested for a magnetic state.", "slab": "The slab was cut from a glass that the learned potential PET-MAD-S 1.6 quenched from the melt, and that r²SCAN+rVV10 relaxed to zero stress. Its lower part is held, and carries three split water molecules. That potential placed the water, and annealed the slab, and r²SCAN+rVV10 then chose among several forms. Its cell has 59 O, 28 Hf and 6 H, and one adsorbate on one side, which is 0.84 per nm².", "search": "The learned potential PET-MAD with D3 proposed poses from 80 starts and 48 further moves, and a second search proposed other sites for a product. DFT took a few steps in 11 trials, and went on to relax 6. The search was for the whole molecule, and didn't look for its reactions, whose products may lie much lower. Starts were put in contact, so a barrier may lie between the gas and a structure here.", "known_errors": "Against 25 measured energies of small molecules on bare MgO, TiO₂ and ZnO, r²SCAN+rVV10 passed our check. It missed them by 0.12 eV on average (20% of their mean), always binding too strongly, and changes between like cases by 0.08 eV (23%). The other methods' errors in the energies were 9% in rev-vdW-DF2, 17% in RPBE-D3, 24% in HSE06-D3 and 19% in ωB97M-V. None of those adsorbates had S, so this case counts as unchecked. In 76 adsorptions of molecules on silicon and, less often, its oxide and nitride, mostly weak ones, the mean differences from our values corrected to CCSD(T) were 8% (0.05 eV) for r²SCAN+rVV10, 10% for rev-vdW-DF2, 12% for ωB97M-V, 15% for RPBE-D3 and 17% for HSE06-D3. In 70 random cases, two searches that were at least as thorough as this one differed by over 0.05 eV in five (by up to 1.2 eV, or about 50%), and in a sixth only one of them found a minimum with the molecule whole. So a lower structure is missed in a few per cent or more. In 25 cases, 1.3 to 2 times the area moved the energy by 0.02 eV on average (1%), and 0.19 at most. In 27 cases on nine crystalline faces, a slab half as thick again moved it by 0.01 eV on average (1%) and 0.08 at most, but on rutile TiO₂(110) the thickness moved it by up to 0.3 eV (12%). ", "notes": ["This is one patch of 1.2 nm² of one glass, whose sites differ from each other and from other patches'."], "adsorption_energy_eV": {"r²SCAN+rVV10": -1.55, "rev-vdW-DF2": -1.35, "RPBE-D3": -1.27, "HSE06-D3": -1.62, "ωB97M-V": -1.5}, "agreement": "The 5 functionals agree on the sign. They span 0.35 eV, or 23% of r²SCAN+rVV10's value.", "lower_product_from_another_start": {"about": "So in r²SCAN+rVV10 the whole adsorbate is at best metastable. The barrier to this wasn't calculated and may be high, and other products may lie lower.", "binding": "It is split into C2H5S (bonded to the surface's Hf) and H (bonded to the surface's O). Within the adsorbate 1 S–H bond opened.", "energy_from_the_same_zero_eV": {"r²SCAN+rVV10": -2.15, "rev-vdW-DF2": -1.85, "RPBE-D3": -1.71, "HSE06-D3": -2.29, "ωB97M-V": -2.18}}, "log10_of_the_desorption_rate_per_s": {"about": "Only an estimate, which takes the binding energy for the barrier. Its prefactor of 1e16 per second is assumed, and could be off by two or three powers of ten. Each 0.1 eV of error in the energy is about another, and r²SCAN+rVV10 mostly binds too strongly, so the true rate is probably higher, and may lie outside the range. A reaction may come first.", "150 °C": {"r²SCAN+rVV10": -2, "range_over_the_functionals": [-3, 1]}, "300 °C": {"r²SCAN+rVV10": 2, "range_over_the_functionals": [2, 5]}}, "in_r²SCAN+rVV10": {"geometry": {"about": "A bond here is a distance within 0.4 Å of the sum of two covalent radii, or 0.3 Å with H.", "binding": "Its S is bonded to 1 Hf of the surface. It donates 1 hydrogen bond.", "bonds_to_the_surface": {"adsorbate S (which had bonds to 1 C and 1 H) to surface Hf (which had bonds to 5 O)": {"ang": [2.67], "bond_index_ICOBI": [0.53]}}, "hydrogen_bonds_ang": [{"adsorbate S–H···O": 1.79}], "height_of_its_lowest_S_over_the_outermost_O_ang": 0.75, "its_most_changed_bonds_free_and_adsorbed_ang": {"S–H": [[1.343, 1.392]]}, "angles_free_and_adsorbed_deg": {"at its bonded S": [[96.6], [99.7]]}, "largest_move_in_the_slab_but_for_H_ang": {"O": 0.15}, "shortest_distance_to_its_periodic_images_ang": 7.35}, "parts_of_the_energy_eV": {"straining_the_slab": 0.3, "straining_the_adsorbate": 0.1, "joining_the_two_in_those_shapes": -1.95}, "rVV10's_term_within_the_whole_eV": -0.36, "bader_charges_e": {"net_on_the_adsorbate's_atoms": 0.07, "at_its_closest_bonds_before_and_after": {"adsorbate S (which had bonds to 1 C and 1 H)": [0.0, -0.25], "surface Hf (which had bonds to 5 O)": [2.67, 2.65]}}, "dipole_of_the_free_adsorbate_debye": 1.72, "shift_of_the_vacuum_level_on_adsorption_eV": -0.51, "structure": {"about": "In Å, from the slab's nearest atom, with z along the outward normal.", "cell_ang": [[11.045, 0.0, 0.0], [-0.301, 10.819, 0.0], [0.0, 0.0, 32.0]], "adsorbate": ["C 2.25 -2.34 1.33", "C 1.20 -3.34 1.78", "S -0.48 -2.89 1.19", "H 3.24 -2.68 1.65", "H 2.24 -2.24 0.24", "H 2.08 -1.36 1.75", "H 1.41 -4.33 1.39", "H 1.14 -3.39 2.86", "H -0.25 -1.57 0.83"], "nearest_atoms_of_the_slab": ["O 0.00 0.00 0.00", "O 3.13 -4.85 -0.32", "O -2.17 -1.94 -0.82", "Hf -1.10 -3.70 -1.28", "O 3.20 0.44 0.03", "O 0.26 -5.23 -1.19", "Hf -0.83 -0.36 -1.82", "Hf 1.93 -6.38 -0.91", "O 4.77 -1.84 -1.73", "Hf 4.41 -4.00 -1.47", "O -0.07 -2.39 -2.40", "Hf 1.48 1.34 -0.36", "O 1.34 -7.69 0.45", "Hf 4.50 0.28 -1.41", "O -2.25 -5.54 -0.83"]}}, "orbital_levels_from_the_vacuum_eV": {"about": "A thin slab's edges differ from a thick crystal's, and may be those of either face. An empty level within 1.2 eV of the vacuum is left out.", "r²SCAN+rVV10": {"clean_slab_over_the_whole_zone": {"highest_filled": -7.07, "lowest_empty": -2.8}, "free_adsorbate": {"highest_filled": -5.78}, "with_the_adsorbate_on_the_mesh": {"highest_filled": -6.57, "lowest_empty": -2.18, "shares_of_those_on_the_adsorbate": [0.01, 0.01]}}, "HSE06": {"clean_slab_over_the_whole_zone": {"highest_filled": -7.76, "lowest_empty": -2.43}, "free_adsorbate": {"highest_filled": -6.4}, "with_the_adsorbate_on_the_mesh": {"highest_filled": -7.27, "lowest_empty": -1.79, "shares_of_those_on_the_adsorbate": [0.01, 0.02]}}}, "runs_below": "They are those on the slab with its adsorbate, and any that ran out of memory. The references' had like inputs, and are left out with their warnings. The first steps were stopped after six on purpose, which the DFT code can call a failure.", "run_times": ["search for poses with the learned potential PET-MAD-S 1.6.0 and D3 (102 atoms): 1,226 s on 16 vCPUs (AMD EPYC).", "r²SCAN+rVV10 first steps from several poses in the DFT code, 4 runs (102 atoms): 204 to 499 s each on 8 vCPUs (AMD EPYC, Intel Xeon).", "r²SCAN+rVV10 relaxation, 4 runs (102 atoms): 289 to 689 s each on 8 vCPUs (AMD EPYC, Intel Xeon).", "relaxations with a learned potential, and not DFT (102 atoms): 17 s on one shared H100.", "r²SCAN+rVV10 single point, 3 runs (102 atoms): 233 to 485 s each on 8 vCPUs (AMD EPYC, Intel Xeon).", "rev-vdW-DF2 and RPBE single points, 2 runs (102 atoms): 89 to 133 s each on 8 vCPUs (Intel Xeon).", "HSE06 single point, 2 runs (102 atoms): 894 to 961 s each on 8 vCPUs (AMD EPYC, Intel Xeon).", "run in the DFT code that needed more memory, 2 runs: 486 to 1,863 s each on 8 vCPUs (AMD EPYC, Intel Xeon).", "ωB97M-V single point, 2 runs (102 atoms): 1,287 to 2,126 s each on 16 vCPUs (AMD EPYC, Intel Xeon)."]}